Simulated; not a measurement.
{"formula": "LaTa3O9", "space_group": "Pnma", "property": "vacancy", "of": {"defect": "La vacancy", "charge": 0}, "method": {"name": "r²SCAN supercell, relaxed in a fixed cell", "program": "dft", "known_error": "In 25 pure metals the vacancy's energy was 0.3 eV from the measured one on average and up to 1.1 eV off, and five vacancies other than O's in compounds with a gap were 0.2 to 1.1 eV too low; no alloy or metallic compound was checked, and of magnetic compounds only two oxides, whose O vacancies were 0.3 and 0.9 eV too high."}, "notes": ["It is in a supercell of 104 atoms that repeats every 10.1 Å.", "In the compound the chemical potential of La is at most its element's, and wherever it is lower, the vacancy costs less by as much.", "Only the neutral defect was calculated, though in a crystal with a gap a charged one may cost less.", "The values leave out spin–orbit coupling.", "The remaining notes are on the crystal's structure and ground state.", "In a wide-gap oxide of Ti, V, Nb, Ta, Mo or W, the gap in r²SCAN is typically 0 to 15% below the measured edge of absorption, by our tests."], "caution": "Some of these results are doubtful; see the notes after them.", "values": {"formation_energy_with_its_atom_put_in_its_element_eV": 13.76, "the_same_with_no_atom_moved_eV": 16.43, "element_as": "double hcp La (space group P6_3/mmc)", "change_of_net_moment_muB": 1.0}, "structure": {"cell": {"a": 6.589, "b": 7.685, "c": 12.528}, "sites": [["La", "4c", 0.0486, 0.25, 0.5231], ["Ta", "4a", 0, 0, 0], ["Ta", "8d", 0.2188, 0.0022, 0.2836], ["O", "4c", 0.1918, 0.25, 0.3186], ["O", "4c", 0.2938, 0.25, 0.7959], ["O", "4c", 0.4364, 0.25, 0.5204], ["O", "8d", 0.0271, 0.0327, 0.1565], ["O", "8d", 0.0899, 0.017, 0.6657], ["O", "8d", 0.2165, 0.5278, 0.4568]], "relaxed_in": "r²SCAN", "starting_structure": "a measured one from the Crystallography Open Database"}, "ground_state": {"method": "r²SCAN", "program": "dft", "energy_above_hull_meV_per_atom": 0, "magnetic_order": "none"}, "notes_on_the_results": {"notes": ["Relaxing moves the nearest atoms: 9 O by between 0.12 Å inwards and 0.29 Å outwards. That counts only the distance from the site, and the whole move is up to 1.11 Å. The distances that shorten by 0.4 Å or more, to under 3.6 Å, are 1 O–O from 2.77 to 1.31 Å, 1 La–O from 3.26 to 2.75 Å, 1 O–Ta from 4.12 to 3.18 Å, 1 O–Ta from 4.34 to 3.55 Å, 1 O–O from 3.02 to 2.49 Å and 1 O–O from 4.25 to 3.51 Å.", "The crystal's gap in r²SCAN is 3.30 eV, and the vacancy leaves 1.0 empty states in it, about 0.6 eV above the valence band.", "Many real oxides, nitrides and halides trap a hole on one or two anions beside a cation's vacancy, and a functional without exact exchange tends to spread it. So such a vacancy's empty levels may lie much deeper in the gap, and nothing here shows that it is a shallow acceptor.", "A learned potential (PET-OMat) gave DFT its first guess. It also pushed the atoms around this vacancy to look for other minima, and the lowest that it reached in that way led DFT to the form that counts. Such a search can miss a still lower one. Four further starting structures for DFT had a new bond between two of the vacancy's anions. Those gave no clearly lower form. Also relaxed: the same site from a starting structure with bonded anions, 0.29 eV higher (its largest move is O's 1.39 Å and its shortest new contact is O–O at 1.35 Å); the same site from a starting structure with bonded anions, 0.55 eV higher (its largest move is O's 1.14 Å and its shortest new contact is O–O at 1.33 Å); the same site from its first guess, 0.67 eV higher (its largest move is O's 0.58 Å and its shortest new contact is La–O at 2.75 Å); the same site from a starting structure with bonded anions, 1.21 eV higher; the same site from a starting structure with bonded anions, 1.32 eV higher."]}, "run_times": {"this_property": ["The learned potential PET-OMat, relaxations of a supercell with a vacancy (103 atoms, 1 defect position): 2.8 min on 16 vCPUs (AMD EPYC).", "r²SCAN relaxation in a fixed cell, 14 runs (4 k-points): from 38 s (103 atoms, 7 steps) to 6.3 min (103 atoms, spin-polarised, 28 steps) on 16 vCPUs (AMD EPYC), summing to 28 min.", "r²SCAN single point, 19 runs: from 16 s (52 atoms, 32 k-points) to 2.1 min (103 atoms, 16 k-points, spin-polarised) on 16 vCPUs (AMD EPYC), summing to 15 min.", "r²SCAN single point (52 atoms, 8 k-points): 23 s on 4 vCPUs (AMD EPYC).", "Together these used 12 vCPU-hours.", "Its runs, timed or not, include those on the perfect crystal, but not any shared ones behind its element's energy."]}}